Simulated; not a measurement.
{"formula": "SrCaZnP2", "space_group": "Cmc2_1", "property": "Raman spectrum", "method": {"name": "harmonic modes at Γ, from force constants, Born charges and Raman tensors by perturbation theory in r²SCAN, with Placzek's formula for a powder's areas at 532 nm and 300 K, off resonance", "program": "The DFT code, with our own scripts for the modes, their symmetries and their areas", "known_error": "In our tests on 40 insulators, half of 110 measured Raman lines were met within 1.4%, and nine in ten within 7%; the line of largest area was the one that is measured strongest in 8 of 10 crystals (whose spectra we took from memory), and no efficiency was set against a measured one."}, "notes": ["Strongest means of largest area. Widths aren't calculated, and a narrow line may stand taller.", "Only a few kinds of bond are examined in naming a mode's motion, so it may also stretch others.", "Stability away from Γ wasn't calculated."], "caution": "Some of these results are doubtful; see the notes after them.", "values": {"lines_allowed_by_symmetry": 27, "strongest_line_cm-1": 68, "strongest_line_percent_of_area": 31, "strongest_line_efficiency_1e-9_per_cm_per_sr": 1900, "total_efficiency_1e-9_per_cm_per_sr": 6200, "lines": [{"frequency_cm-1": 68, "symmetry": "A1", "area_percent_of_strongest": 100, "kinetic_energy_and_motion": "Zn 54%, Sr 35%"}, {"frequency_cm-1": 70, "symmetry": "B2", "area_percent_of_strongest": 22, "kinetic_energy_and_motion": "Zn 59%, P 17%"}, {"frequency_cm-1": 95, "symmetry": "A2", "area_percent_of_strongest": 1, "kinetic_energy_and_motion": "Sr 70%, Zn 23%"}, {"frequency_cm-1": 102, "symmetry": "A1", "area_percent_of_strongest": 18, "kinetic_energy_and_motion": "Zn 37%, Sr 30%, P 22%"}, {"frequency_cm-1": 106, "symmetry": "B1", "area_percent_of_strongest": 6, "kinetic_energy_and_motion": "Sr 55%, Zn 22%"}, {"frequency_cm-1": 113, "symmetry": "A2", "area_percent_of_strongest": 2, "kinetic_energy_and_motion": "Zn 55%, Sr 29%, P 17%"}, {"frequency_cm-1": 118, "symmetry": "A1", "area_percent_of_strongest": 9, "kinetic_energy_and_motion": "Sr 39%, Ca 30%, Zn 25%"}, {"frequency_cm-1": 127, "symmetry": "A1", "area_percent_of_strongest": 5, "kinetic_energy_and_motion": "Ca 43%, Sr 38%"}, {"frequency_cm-1": 128, "symmetry": "B2", "area_percent_of_strongest": 16, "kinetic_energy_and_motion": "Zn 43%, Sr 35%, P 15%"}, {"frequency_cm-1": 141, "symmetry": "A2", "area_percent_of_strongest": 3, "kinetic_energy_and_motion": "Ca 85%"}, {"frequency_cm-1": 152, "symmetry": "B2", "area_percent_of_strongest": "<1", "kinetic_energy_and_motion": "Sr 40%, Ca 33%, Zn 22%"}, {"frequency_cm-1": 156, "symmetry": "B1", "area_percent_of_strongest": "<1", "kinetic_energy_and_motion": "Ca 58%, Zn 31%"}, {"frequency_cm-1": 174, "symmetry": "B2", "area_percent_of_strongest": "<1", "kinetic_energy_and_motion": "Sr 49%, Ca 44%"}, {"frequency_cm-1": 183, "symmetry": "A1", "area_percent_of_strongest": 37, "kinetic_energy_and_motion": "Ca 44%, P 31%, Zn 16%"}, {"frequency_cm-1": 196, "symmetry": "B2", "area_percent_of_strongest": 13, "kinetic_energy_and_motion": "P 54%, Sr 19%"}, {"frequency_cm-1": 207, "symmetry": "A1", "area_percent_of_strongest": 22, "kinetic_energy_and_motion": "P 51%, Ca 42%"}, {"frequency_cm-1": 214, "symmetry": "B2", "area_percent_of_strongest": 13, "kinetic_energy_and_motion": "P 67%, Ca 30%"}, {"frequency_cm-1": 219, "symmetry": "A2", "area_percent_of_strongest": "<1", "kinetic_energy_and_motion": "P 87%"}, {"frequency_cm-1": 223, "symmetry": "B1", "area_percent_of_strongest": 5, "kinetic_energy_and_motion": "P 78%"}, {"frequency_cm-1": 228, "symmetry": "A1", "area_percent_of_strongest": 7, "kinetic_energy_and_motion": "P 81%"}, {"frequency_cm-1": 231, "symmetry": "B2", "area_percent_of_strongest": 5, "kinetic_energy_and_motion": "P 50%, Ca 43%"}, {"frequency_cm-1": 268, "symmetry": "A1", "area_percent_of_strongest": 16, "kinetic_energy_and_motion": "P 88%"}, {"frequency_cm-1": 272, "symmetry": "B2", "area_percent_of_strongest": 5, "kinetic_energy_and_motion": "P 71%, Zn 22%; stretches Zn–P"}, {"frequency_cm-1": 295, "symmetry": "B1", "area_percent_of_strongest": 2, "kinetic_energy_and_motion": "P 76%, Zn 22%; stretches Zn–P"}, {"frequency_cm-1": 297, "symmetry": "A1", "area_percent_of_strongest": 8, "kinetic_energy_and_motion": "P 76%, Zn 19%; stretches Zn–P"}, {"frequency_cm-1": 298, "symmetry": "A2", "area_percent_of_strongest": 5, "kinetic_energy_and_motion": "P 76%, Zn 22%; stretches Zn–P"}, {"frequency_cm-1": 310, "symmetry": "B2", "area_percent_of_strongest": "<1", "kinetic_energy_and_motion": "P 91%; stretches Zn–P"}], "optical_modes_by_where_symmetry_allows_them": {"Raman": "5A2", "Raman and infrared": "9A1 + 4B1 + 9B2"}, "mean_electronic_permittivity": 8.16}, "structure": {"cell": {"a": 4.075, "b": 16.369, "c": 7.348}, "sites": [["Sr", "4a", 0, 0.0315, 0], ["Ca", "4a", 0, 0.2065, 0.33], ["Zn", "4a", 0, 0.3789, 0.1061], ["P", "4a", 0, 0.171, 0.7285], ["P", "4a", 0, 0.4235, 0.7988]], "relaxed_in": "r²SCAN", "starting_structure": "a calculated one, made by putting other elements into a structure from the Materials Project or the Crystallography Open Database and relaxing it with the learned potential PET-OMat"}, "ground_state": {"method": "r²SCAN", "program": "dft", "energy_above_hull_meV_per_atom": 62, "magnetic_order": "none"}, "notes_on_the_results": {"notes": ["A spectrum might not resolve the strongest and the line at 69.5 cm⁻¹. As one line, they would have an efficiency of 2343 × 10⁻⁹ per cm and steradian, but only vibrations that symmetry makes equal count as one line here.", "In the vibration at 68 cm⁻¹, with the largest move of an atom taken as 0.1 Å, the first-order changes of length include +0.01 to +0.02 Å for Zn–P (2.37 Å long), −0.05 to +0.02 Å for Ca–P (2.95 to 2.98 Å long, and changing most at 2.98) and −0.03 to 0.00 Å for Sr–P (3.03 to 3.08 Å long, and changing most at 3.03).", "For the three strongest lines, the sites with at least 15% of the kinetic energy are: Zn (54%) and Sr (35%) in the A1 line at 68 cm⁻¹; Ca (44%), P2 (28%) and Zn (16%) in the A1 line at 183 cm⁻¹; Zn (59%) in the B2 line at 70 cm⁻¹. An element's sites are numbered in the structure's order.", "With a least direct gap of only 1.26 eV in r²SCAN, the Raman strengths are rough, and in our test a gap of 1.2 eV gave ZnO the wrong strongest line. They grow fast as a gap narrows, so any error in the gap shows in them, and a laser of 2.33 eV that is near the real gap, or above it, gives other strengths, by resonance.", "Polar modes are given at their transverse frequencies, with only the Raman area that is scattered within about 15 cm⁻¹ of those. Their longitudinal and oblique waves scatter at other frequencies, up to 349 cm⁻¹, and are left out of the lines, the total and the shares.", "The remaining notes are on the crystal's structure and ground state.", "The crystal lies 62 meV per atom above another structure of this formula, one from OQMD in space group Cmc2_1 too but with its atoms arranged differently.", "At its size, the gap in r²SCAN is typically 20 to 40% too narrow, by our tests, and can be under half the real one."]}, "run_times": {"this_property": ["r²SCAN DFPT Γ-point phonons, permittivity and Born charges with their ground state (10 atoms, 120 k-points, 630-point k-mesh for the density and further k-points of its own for the field's response): 1.8 min on 16 vCPUs (AMD EPYC).", "r²SCAN DFPT Raman tensors and χ⁽²⁾ with their ground state (10 atoms, 108 k-points, 1,008-point k-mesh for the density and further k-points of its own for the field's response): 4.6 min on 16 vCPUs (Intel Xeon).", "Together these used 1.7 vCPU-hours."]}}